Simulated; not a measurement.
{"material": "amorphous Ge₁₅Se₆₇Te₁₈", "family": "infrared chalcogenide glasses", "design": {"base": "Se", "second": "Te", "second_percent": 18, "third": "Ge", "third_percent": 15, "fourth": null, "fourth_percent": 0}, "nominal_atomic_percent": {"Ge": 15.0, "Se": 67.0, "Te": 18.0}, "method": "One cell of this glass, which learned potentials quenched from the melt and DFT then relaxed. One cell's values scatter about the glass's. The melts were cooled under a load, which was chosen to bring six trial glasses near their measured densities. So fast a quench leaves more disorder than a real glass has, and the composition may really crystallise or unmix. VASP then calculated the cells in r²SCAN+rVV10 at one k-point, without spin. A cell counts as relaxed if no force is over 0.15 eV/Å. A learned potential proposes how the ions follow a strain or a field, and directions in which it slides are pinned. That can leave one cell's modulus a fifth too high. The moduli are Voigt's averages, an upper bound. Neighbours are counted within 0.4 Å of the sum of their covalent radii but not across four-membered rings, and their means are over the atoms. The mean bond length averages each kind of bond's median. The formation energy is from the elements' crystals and molecules, whose runs had their own cutoff and k-meshes, with no correction. The electrons' responses are plain r²SCAN's. The spectrum is of independent electrons on a finer mesh, with the empty bands raised by HSE06's shift. Tauc's line is fitted where α is 100,000 to 400,000 per cm. The index is at 1550 nm, from that spectrum alone. The index leaves out the defects' absorption, below the Tauc gap or under 0.25 eV in r²SCAN. A nearly gapless cell's index can be a fifth from the others'.", "check_against_measurements": {"summary": "Against measurements on chalcogenide films and glasses, this method's mean error, and its root-mean-square error in a change, were: density 3% low and 4% (32 cases, and 1 with no value); Young's modulus 14% low and 20% (32 cases); index 7% high and 11% (18 cases); dielectric constant κ 4% high and 24% (8 cases, and 2 with no value); Tauc gap 22% low and 29% (27 cases). Over amorphous materials of all sorts, they were 1% high and 2% for 50 bond lengths, and 1% high and 13% for 53 coordination numbers. Between like materials the Tauc gap did no better than predicting no change. There were too few cases to judge dielectric constant κ. No formation energy or thermal conductivity was compared.", "properties": {"density": {"bar": "met", "least_change_taken_as_resolved": "10%"}, "Young's modulus": {"bar": "missed, with an error in a change of 20%, against a bar of 13% and 44% for predicting no change", "least_change_taken_as_resolved": "22%"}, "refractive index": {"bar": "missed, with an error in a change of 11%, against a bar of 3.5% and 22% for predicting no change", "least_change_taken_as_resolved": "13%"}, "mean bond length": {"bar": "missed, with an error in a change of 2.7% among films, against a bar of 2% and 22% for predicting no change", "least_change_taken_as_resolved": "4%"}, "mean coordination number": {"bar": "missed, with an error in a change of 13% (15% among films), against a bar of 10% and 69% for predicting no change", "least_change_taken_as_resolved": "17%"}}, "failed": {"Tauc gap, between like materials": "an error in a change of 29%, against a bar of 9% and 24% for predicting no change"}}, "atoms_in_the_cell": {"Ge": 15, "Se": 67, "Te": 18}, "density_g_per_cm3": 4.459, "youngs_modulus_gpa": 12.355, "mean_coordination": 2.34, "mean_bond_length_angstrom": 2.45, "formation_energy_ev_per_atom": -0.037, "bulk_modulus_gpa": 10.565, "shear_modulus_gpa": 4.733, "failures": [], "structure_from_the_learned_potential": {"cubic_cell_side_angstrom": 14.703, "positions_angstrom": {"Ge": [[12.934, 5.596, 2.98], [9.613, 12.371, 9.145], [5.361, 8.238, 10.787], [3.152, 0.685, 12.826], [11.131, 4.52, 5.982], [0.927, 9.589, 12.999], [4.544, 14.231, 7.141], [12.251, 3.089, 0.438], [5.748, 9.443, 14.03], [3.436, 2.055, 1.489], [12.283, 0.059, 9.764], [0.334, 2.152, 9.137], [4.526, 13.721, 10.093], [11.575, 0.056, 13.312], [1.818, 8.291, 10.363]], "Se": [[7.4, 9.436, 8.049], [4.903, 2.068, 11.881], [8.089, 13.506, 2.09], [9.802, 12.33, 6.755], [13.655, 8.377, 13.528], [13.042, 12.672, 4.697], [11.655, 11.222, 9.709], [9.368, 4.994, 4.463], [5.294, 6.041, 11.747], [9.936, 0.005, 9.726], [2.975, 14.549, 5.356], [12.218, 10.081, 14.245], [10.887, 10.075, 11.584], [3.955, 1.025, 8.914], [1.012, 10.495, 10.81], [2.935, 13.283, 11.774], [11.529, 6.932, 1.546], [13.598, 4.787, 14.082], [1.612, 11.152, 14.571], [8.238, 13.959, 14.496], [3.801, 5.632, 6.882], [3.457, 14.674, 0.334], [4.116, 3.956, 0.215], [6.779, 0.058, 6.548], [1.344, 2.358, 2.513], [0.898, 14.553, 8.64], [4.304, 3.831, 5.385], [9.356, 3.272, 8.766], [3.807, 8.354, 8.99], [5.869, 2.814, 13.882], [1.082, 1.862, 12.886], [1.307, 3.259, 11.052], [11.528, 2.157, 6.255], [10.153, 1.825, 12.523], [11.097, 8.022, 10.357], [4.696, 10.138, 12.066], [4.464, 14.244, 3.572], [3.053, 4.278, 8.598], [8.313, 6.905, 14.43], [9.961, 3.127, 14.489], [7.672, 8.425, 10.141], [12.436, 3.304, 2.781], [10.204, 12.872, 13.821], [8.045, 3.818, 10.555], [10.649, 5.255, 8.219], [5.205, 1.714, 3.08], [10.552, 6.337, 11.873], [2.087, 7.504, 12.608], [4.336, 12.168, 8.31], [7.922, 9.283, 4.705], [6.843, 7.321, 1.516], [12.704, 2.35, 9.337], [5.362, 11.195, 0.852], [0.649, 10.406, 7.088], [8.069, 9.017, 13.427], [0.923, 3.709, 7.486], [0.139, 7.085, 9.274], [4.864, 7.391, 0.188], [4.424, 10.87, 4.937], [6.725, 14.047, 10.985], [9.904, 7.817, 3.019], [12.905, 0.805, 0.427], [12.895, 5.992, 5.34], [2.462, 7.749, 4.218], [0.297, 6.11, 1.977], [13.219, 13.988, 11.792], [13.468, 13.719, 7.98]], "Te": [[5.776, 5.202, 3.784], [7.534, 11.66, 10.608], [13.942, 12.422, 2.249], [2.026, 9.327, 1.997], [9.939, 1.131, 4.541], [1.921, 4.737, 3.442], [7.661, 11.004, 1.971], [4.955, 8.276, 4.501], [13.129, 10.35, 5.716], [12.636, 4.842, 11.753], [8.464, 7.624, 6.557], [13.063, 9.803, 2.039], [7.474, 12.36, 5.765], [7.874, 2.963, 4.892], [10.58, 10.266, 3.567], [5.98, 5.047, 9.493], [2.266, 11.5, 3.618], [1.012, 7.912, 6.946]]}}, "structure_relaxed_by_dft": {"cubic_cell_side_angstrom": 14.784, "positions_angstrom": {"Ge": [[12.956, 5.628, 3.113], [9.717, 12.601, 9.326], [5.419, 8.225, 10.819], [3.128, 0.673, 12.86], [11.015, 4.559, 5.99], [0.969, 9.509, 13.095], [4.536, 14.311, 7.195], [12.189, 3.121, 0.583], [5.883, 9.535, 14.018], [3.358, 2.012, 1.445], [12.224, 0.328, 9.869], [0.319, 2.234, 9.15], [4.541, 13.781, 10.171], [11.508, 0.194, 13.414], [1.934, 8.276, 10.394]], "Se": [[7.524, 9.463, 8.135], [4.93, 2.017, 11.961], [8.276, 13.538, 2.098], [9.903, 12.593, 6.923], [13.702, 8.392, 13.569], [13.097, 12.701, 4.743], [11.801, 11.544, 9.979], [9.179, 4.884, 4.48], [5.206, 5.989, 11.717], [9.875, 0.188, 9.89], [2.94, 14.607, 5.437], [12.37, 10.095, 14.429], [10.952, 10.227, 11.705], [3.939, 0.997, 8.986], [1.022, 10.435, 10.904], [2.879, 13.351, 11.79], [11.545, 6.885, 1.609], [13.549, 4.76, 14.264], [1.688, 11.092, 14.669], [8.268, 14.01, 14.584], [3.854, 5.668, 6.732], [3.325, 14.702, 0.291], [4.144, 3.906, 0.207], [6.767, 0.093, 6.598], [1.233, 2.353, 2.398], [0.699, 14.642, 8.845], [4.478, 3.924, 5.175], [9.407, 3.335, 8.883], [3.91, 8.44, 8.993], [5.878, 2.668, 14.017], [1.144, 1.995, 12.853], [1.506, 3.302, 10.96], [11.528, 2.21, 6.351], [10.04, 1.96, 12.742], [11.313, 8.233, 10.417], [4.735, 10.148, 12.073], [4.303, 14.258, 3.561], [3.095, 4.142, 8.286], [8.511, 7.031, 14.394], [9.893, 3.22, 14.754], [7.728, 8.4, 10.221], [12.482, 3.325, 2.932], [10.215, 13.005, 13.758], [8.068, 3.95, 10.64], [10.542, 5.374, 8.195], [5.135, 1.617, 3.015], [10.549, 6.468, 11.745], [2.131, 7.441, 12.642], [4.427, 12.23, 8.37], [8.038, 9.479, 4.757], [7.028, 7.362, 1.414], [12.775, 2.607, 9.403], [5.587, 11.276, 0.779], [0.505, 10.603, 7.325], [8.218, 9.178, 13.465], [0.883, 3.604, 7.317], [0.336, 7.045, 9.163], [5.06, 7.443, 0.071], [4.717, 10.733, 4.87], [6.699, 14.049, 11.192], [9.924, 7.754, 3.072], [12.776, 0.818, 0.525], [12.778, 6.092, 5.428], [2.67, 7.604, 4.093], [0.244, 6.262, 2.19], [13.243, 14.438, 11.894], [13.326, 14.018, 8.065]], "Te": [[5.831, 5.202, 3.426], [7.624, 11.728, 10.659], [14.28, 12.25, 2.437], [2.415, 9.316, 1.924], [10.102, 1.088, 4.541], [1.948, 4.693, 3.311], [7.891, 11.014, 1.932], [5.149, 8.133, 4.33], [13.087, 10.506, 5.966], [12.527, 4.858, 11.929], [8.471, 7.672, 6.558], [13.178, 9.737, 2.137], [7.571, 12.48, 5.96], [7.937, 2.664, 4.968], [10.535, 10.192, 3.738], [5.945, 4.994, 9.508], [2.405, 11.322, 3.818], [1.116, 8.159, 6.986]]}}, "run_times": ["melt and quench on a learned NEP in LAMMPS, and an anneal on PET-MAD-S 1.6, 6 runs (100 atoms): 627 to 666 s each on 4 vCPUs (Intel Xeon).", "r²SCAN+rVV10 relaxation in VASP, 6 runs (100 atoms): 535 to 1,752 s each on 16 vCPUs (AMD EPYC, Intel Xeon).", "r²SCAN response to a field in VASP, with no result: 3,251 s on 16 vCPUs (Intel Xeon).", "r²SCAN+rVV10 elastic constants in VASP, 6 runs (100 atoms): 818 to 1,882 s each on 16 vCPUs (AMD EPYC, Intel Xeon).", "HSE06 levels in VASP, 4 runs (100 atoms): 155 to 361 s each on 16 vCPUs (AMD EPYC, Intel Xeon).", "r²SCAN optical spectrum in VASP, 4 runs (100 atoms): 382 to 1,138 s each on 16 vCPUs (AMD EPYC, Intel Xeon).", "r²SCAN response to a field in VASP, 3 runs (100 atoms): 1,126 to 4,615 s each on 16 vCPUs (AMD EPYC, Intel Xeon).", "r²SCAN+rVV10 force constants in VASP, 3 runs (100 atoms): 714 to 961 s each on 16 vCPUs (AMD EPYC)."]}